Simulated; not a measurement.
{"formula": "La3Ge2S8Cl", "space_group": "C2/c", "property": "relaxed structure and formation energy", "method": {"name": "r²SCAN", "program": "dft", "known_error": "On compounds other than oxides and halides in our tests, it missed measured formation enthalpies by 0.06 eV per atom and volumes by 1.6% on average. Its competing phases and elements may have used any of our builds. Put on one zero, their energies agreed within 0.13 meV per atom in nine of ten, but about one magnetic run in fifty ended in another state."}, "notes": ["A learned potential took the relaxation's first steps, and DFT finished it. No distortion of lower symmetry was looked for, except any that an order of spins or orbitals brings, so the crystal may be unstable against one.", "The hull is built from a list of measured and predicted phases of these elements, in the same method. Most of those were relaxed by a learned potential and then loosely by DFT, which in a few left the potential's cell as it was.", "A label such as La1 counts that element's sites, in the structure's order.", "Our list of phases has no other structure of this formula, so none was compared.", "The gap in r²SCAN is typically 20 to 30% too narrow, by our tests."], "structure": {"cell": {"a": 15.943, "b": 7.872, "c": 11.18, "beta": 98.17}, "sites": [["La", "4e", 0, 0.1299, 0.25], ["La", "8f", 0.1936, 0.379, 0.6828], ["Ge", "8f", 0.1586, 0.0335, 0.0261], ["S", "8f", 0.0633, 0.1633, 0.5437], ["S", "8f", 0.1459, 0.0904, 0.8318], ["S", "8f", 0.1466, 0.2533, 0.1438], ["S", "8f", 0.2138, 0.4263, 0.4138], ["Cl", "4e", 0, 0.4978, 0.25]], "relaxed_in": "r²SCAN", "before_relaxation": {"source": "a guess, made by putting other elements into another crystal's structure, and relaxing or resizing it with learned potentials", "space_group": "C2/c", "cell": {"a": 15.918, "b": 7.874, "c": 11.2, "beta": 96.8}, "sites": [["La", "4e", 0, 0.1204, 0.25], ["La", "8f", 0.1921, 0.3804, 0.6855], ["Ge", "8f", 0.16, 0.0334, 0.0285], ["S", "8f", 0.063, 0.1587, 0.5532], ["S", "8f", 0.1471, 0.0898, 0.8347], ["S", "8f", 0.1478, 0.2523, 0.1474], ["S", "8f", 0.2132, 0.4236, 0.4155], ["Cl", "4e", 0, 0.494, 0.25]]}}, "values": {"formation_energy_eV_per_atom": -1.678, "energy_above_hull_meV_per_atom": 0, "cohesive_energy_eV_per_atom": 4.86, "band_gap_eV": 2.58, "gap_is_direct": true, "least_direct_gap_eV": 2.58, "density_g_per_cm3": 4.08, "volume_Å3_per_atom": 24.8, "magnetic_order": "none", "dimensions_of_bonding": 3, "is_polar": false, "nearest_neighbours_Å": {"Ge–S": 2.2, "La–Cl": 2.9, "La–S": 2.93}, "neighbours": {"La1": "1 Cl at 2.90 Å and 8 S (4 at 2.93 to 2.94 and 4 at 3.31 to 3.51 Å)", "La2": "8 S at 2.95 to 3.15 Å and 1 Cl at 3.42 Å", "Ge": "4 S (3 at 2.20 and 1 at 2.22 Å) [GeS₄ tetrahedron, angles 105 to 115°]", "S1": "1 Ge at 2.20 Å and 3 La (1 at 2.95, 1 at 3.31 and 1 at 3.51 Å)", "S2, S3 and S4": "1 Ge at 2.20 to 2.22 Å and 3 La at 2.93 to 3.15 Å", "Cl": "3 La (1 at 2.90 and 2 at 3.42 Å)"}, "shortest_distances_of_other_pairs_Å": {"La–Ge": 3.69}, "lowest_mixture_of_other_formulas": [{"formula": "La4Ge3S12", "space_group": "R3c", "share_of_atoms": 0.905, "formation_energy_eV_per_atom": -1.557, "structure_is_from": "the Materials Project"}, {"formula": "LaCl3", "space_group": "P6_3/m", "share_of_atoms": 0.095, "formation_energy_eV_per_atom": -2.794, "structure_is_from": "the Materials Project"}], "energy_above_that_mixture_meV_per_atom": -3}, "notes_on_the_results": {"notes": ["Through its 8 S and 1 Cl, La1 shares edges with 8 La and 4 Ge, and corners with 2 La. Through its 8 S and 1 Cl, La2 shares faces with 2 La, edges with 4 La and 3 Ge, and corners with 4 La and 2 Ge. Through its 4 S, Ge shares edges with 5 La, and corners with 2 La.", "The formation energy is relative to double hcp La, diamond Ge, orthorhombic S₈ and Cl₂ molecules.", "No moments survive from a start with parallel spins.", "The band gap is direct, at Γ."]}, "run_times": {"relaxation_and_ground_state": ["The learned potential PET-MAD, first guess at the structure, which DFT may not use (28 atoms): 18 s on 4 vCPUs (AMD EPYC).", "r²SCAN single point, 2 runs (28 atoms): 20 s (64 k-points) and 31 s (18 k-points, spin-polarised) on 16 vCPUs (Intel Xeon).", "r²SCAN relaxation (28 atoms, 18 k-points, 8 steps): 25 s on 16 vCPUs (Intel Xeon).", "r²SCAN single point with band energies, 2 runs (28 atoms, 18 k-points): 37 s (bands at 28 k-points) and 62 s (bands at 51 k-points) on 16 vCPUs (Intel Xeon).", "Together these used 48 vCPU-minutes."]}}